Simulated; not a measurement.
{"formula": "KNbMoO6", "space_group": "P3", "property": "electric field gradients and quadrupole couplings", "method": {"name": "r²SCAN", "program": "dft", "known_error": "In our tests on 74 crystals, 83 quadrupole couplings of various elements lay typically 10% from the measured ones, and within 25% four times in five, though small ones can be far off."}, "notes": ["The gradients are for atoms at rest. Vzz is the tensor's principal value of largest size. A coupling is the size of eQVzz/h, for the isotope's tabulated quadrupole moment Q (Stone, IAEA, INDC(NDS)-0833, 2021). A site's number counts its element's sites in the structure's order.", "The remaining notes are on the crystal's structure and ground state.", "In a wide-gap oxide of Ti, V, Nb, Ta, Mo or W, the gap in r²SCAN is typically 0 to 15% below the measured edge of absorption, by our tests."], "structure": {"cell": {"a": 5.273, "c": 5.829}, "sites": [["K", "1a", 0, 0, 0], ["Nb", "1b", "1/3", "2/3", 0.4422], ["Mo", "1c", "2/3", "1/3", 0.5413], ["O", "3d", 0.3959, 0.0041, 0.6834], ["O", "3d", 0.4012, 0.3855, 0.3065]], "relaxed_in": "r²SCAN", "starting_structure": "a calculated one from the Alexandria database"}, "values": {"sites": {"K": {"Vzz_1e21_V_per_m2": -1.04, "asymmetry": 0.0, "isotope": "39K", "quadrupole_coupling_size_MHz": 1.52, "highest_NQR_line_MHz": 0.758}, "Nb": {"Vzz_1e21_V_per_m2": 7.13, "asymmetry": 0.0, "Vzz_axis": "along c", "isotope": "93Nb", "quadrupole_coupling_size_MHz": 55.2, "highest_NQR_line_MHz": 9.19}, "Mo": {"Vzz_1e21_V_per_m2": 3.5, "asymmetry": 0.0, "isotope": "95Mo", "quadrupole_coupling_size_MHz": 1.86, "highest_NQR_line_MHz": 0.559}, "O1": {"Vzz_1e21_V_per_m2": -1.11, "asymmetry": 0.8, "isotope": "17O", "quadrupole_coupling_size_MHz": 0.685, "highest_NQR_line_MHz": 0.187}, "O2": {"Vzz_1e21_V_per_m2": 2.47, "asymmetry": 0.67, "isotope": "17O", "quadrupole_coupling_size_MHz": 1.53, "highest_NQR_line_MHz": 0.427}}}, "ground_state": {"method": "r²SCAN", "program": "dft", "energy_above_hull_meV_per_atom": 48, "magnetic_order": "none"}, "notes_on_the_results": {"notes": ["By Löwdin's projections, Nb's d orbitals hold 3.07 electrons, and dxy + dx²−y² − (dxz + dyz)/2 − dz² is +0.13, with z along the axis of Vzz. These counts move charge from anions to cations, so they compare only between sites with like neighbours, and to about 0.03 electron. A positive imbalance makes Vzz more positive, but uneven p orbitals, which aren't counted, often outweigh it."]}, "run_times": {"this_property": ["r²SCAN single point with electric field gradients (9 atoms, 324 k-points): 21 s on 4 vCPUs (Intel Xeon).", "r²SCAN single point (9 atoms, 324 k-points): 17 s on 4 vCPUs (Intel Xeon).", "Together these used 2.5 vCPU-minutes."]}}